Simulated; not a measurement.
{"material": "Lu6Ni2Sn", "space_group": "Immm (71)", "method": "Plane-wave PAW DFT in our DFT code, on a perfect, fully ordered crystal, which may really be disordered, or stable only at another pressure or temperature. The main method, r²SCAN, relaxed it at 0 K within its space group, and searched its primitive cell for a lower electronic or magnetic state. Its Fermi surface is in r²SCAN, PBEsol, LAK (the meta-GGA of Lebeda, Aschebrock and Kümmel), HSE06 and r²SCAN with spin–orbit coupling, all from that structure and any moments, with no further search. Spin–orbit coupling is left out unless it's named. The interpolated bands were cut into sheets at a row of energies, for a thermal mean at 295 K, and Chambers's formula was summed over the electrons' semiclassical orbits on them, without magnetic breakdown. Except in any section on phonons, the scattering isn't calculated. Every state is assumed to have either the same mean free path λ or the same relaxation time, whose size then cancels from the weak-field Hall coefficient. In r²SCAN, PBEsol, LAK, HSE06 and r²SCAN with spin–orbit coupling the sheets are the program's coarser ones, since the run with the usual ones failed. The Hall tensors for assumed scattering in r²SCAN, PBEsol, LAK, HSE06 and r²SCAN with spin–orbit coupling, at 295 K, and any bands' parts of them, come instead from further runs, in which our own code summed the weak-field limit of Chambers's formula over the sheets' triangles, with no orbits. Those sheets were cut at the usual accuracy.", "definitions": "The Hall tensor R is that of E = (R B) × J, and is negative for electrons. Its mean is a third of its trace. The Hall density is 1/|eR|, from that mean, and counts the carriers only for a single round pocket. ρλ is the resistivity times an equal path, and its mean is that of the mean conductivity. The Hall mobility is the size of the mean R over the mean resistivity, so in an anisotropic metal it mixes directions. It's left out where the anisotropy is extreme, or puts it above the mobility for every choice of axes. The ballistic conductance is per area of the named plane. x lies along a, y in the plane of a and b, and z at right angles to both.", "tests": "Our tests, as shares of a Hall tensor's largest component (or of 0.5e-10 m³/C, if that is more), for assumed scattering: in the main method, finer meshes and sheets moved about 4,000 metals' tensors at 0 K by a median 0.3%, about one in 100 by over 10%, and the worst by 56%. Our own sum over the triangles stands in for the orbits where the usual sheets failed, where ρλ differs over tenfold between directions, or where the tensors at 0 and 295 K lie very far apart. In PBEsol, VASP with BoltzTraP2 repeated 131 cells of up to 8 atoms within a median 2.5% for equal paths and 5% for equal times, though a tenth were over about 20% off, and the worst 73%. The finer settings moved the mean transverse magnetoresistance at 100 T nm by a median 0.3% of itself and up to 20%, where it's over 0.001%. HSE06's k-mesh is twice as coarse as the others', and neither it nor the phonons' meshes were tested.", "lab_check": "Our Hall coefficients missed their lab check, which was fixed beforehand for equal paths. In 15 nonmagnetic compounds at room temperature, two of them silicides and none an aluminide, the main method's differed from the measured ones by a median 59%, with one sign wrong, and 5 of 14 elements' signs were wrong too. For equal times the compounds' differed by 57%, with no sign wrong. With the phonons' own scattering they differed by 39%, with no sign wrong, in the 14 that gave a value. Most of the measurements are of films or were read off figures, and three doubtful ones were left out. Other studies of three of our worst misses, which we looked for only afterwards, differ from those used by up to tenfold and lie nearer to ours, so these figures may overstate our errors up to twofold.", "doubts": ["Some of these results are doubtful; see the notes after them."], "with_the_phonons'_scattering": "Its phonons weren't calculated, so its stability is unchecked too.", "Hall_coefficient_at_295_K_for_assumed_scattering_1e-10_m3_C": {"r²SCAN": {"equal_mean_free_paths": {"field along a": -7.19, "field along b": 7.63, "field along c": 4.45, "mean": 1.63}, "equal_relaxation_times": {"field along a": -2.9, "field along b": 1.56, "field along c": 10.9, "mean": 3.19}}, "PBEsol": {"equal_mean_free_paths": {"field along a": 0.451, "field along b": 3.57, "field along c": -2.91, "mean": 0.372}, "equal_relaxation_times": {"field along a": 1.54, "field along b": -1.92, "field along c": -2.24, "mean": -0.874}}, "LAK": {"equal_mean_free_paths": {"field along a": -9.97, "field along b": 15.9, "field along c": 6.11, "mean": 4.02}, "equal_relaxation_times": {"field along a": -4.21, "field along b": 8.44, "field along c": 7.86, "mean": 4.03}}, "HSE06": {"equal_mean_free_paths": {"field along a": -28.3, "field along b": 5.84, "field along c": -8.68, "mean": -10.4}, "equal_relaxation_times": {"field along a": -22.7, "field along b": -4.08, "field along c": -6.33, "mean": -11.0}}, "r²SCAN with spin–orbit coupling": {"equal_mean_free_paths": {"field along a": -5.4, "field along b": 9.87, "field along c": -0.123, "mean": 1.45}, "equal_relaxation_times": {"field along a": -1.9, "field along b": 4.82, "field along c": 11.3, "mean": 4.73}}}, "its_mean_for_equal_paths": {"sign": "The methods disagree on its sign.", "range_across_methods_1e-10_m3_C": 14.4, "as_percent_of_their_mean_size": 400.0, "equal_times_give_the_opposite_sign_in": ["PBEsol"]}, "from_that_mean": {"r²SCAN": {"sign": "as of holes", "Hall_density_1e22_per_cm3": 3.83, "Hall_density_per_atom": 0.895, "Hall_mobility_for_each_nm_of_path_cm2_V_s": 0.382}, "LAK": {"sign": "as of holes", "Hall_density_1e22_per_cm3": 1.55, "Hall_density_per_atom": 0.362, "Hall_mobility_for_each_nm_of_path_cm2_V_s": 0.837}, "HSE06": {"sign": "as of electrons", "Hall_density_1e22_per_cm3": 0.602, "Hall_density_per_atom": 0.141, "Hall_mobility_for_each_nm_of_path_cm2_V_s": 1.66}, "r²SCAN with spin–orbit coupling": {"sign": "as of holes", "Hall_density_1e22_per_cm3": 4.31, "Hall_density_per_atom": 1.01, "Hall_mobility_for_each_nm_of_path_cm2_V_s": 0.31}}, "by_band_in_r²SCAN_for_equal_paths": {"about": "The bands near the Fermi level, upwards in energy, but for those with next to no part. Two that a screw axis sticks together on a face of the zone count as one.", "bands": [{"percent_of_the_conductivity": 0.0, "part_of_the_mean_Hall_coefficient_1e-10_m3_C": 0.033}, {"percent_of_the_conductivity": 2.1, "part_of_the_mean_Hall_coefficient_1e-10_m3_C": 2.16}, {"percent_of_the_conductivity": 54.3, "part_of_the_mean_Hall_coefficient_1e-10_m3_C": 14.9}, {"percent_of_the_conductivity": 43.1, "part_of_the_mean_Hall_coefficient_1e-10_m3_C": -15.2}, {"percent_of_the_conductivity": 0.5, "part_of_the_mean_Hall_coefficient_1e-10_m3_C": -0.305}, {"percent_of_the_conductivity": 0.0, "part_of_the_mean_Hall_coefficient_1e-10_m3_C": -0.005}]}, "magnetoresistance": {"about": "The rise of the resistivity in a field, in % and to no finer than 0.001, for equal paths. It depends only on the field times the path. A mean is over fields and currents along x, y and z. These values have no lab check.", "transverse_mean": {"r²SCAN": {"100 T nm": 3.9, "1000 T nm": 93.0}, "PBEsol": {"100 T nm": 3.8, "1000 T nm": 92.0}, "LAK": {"100 T nm": 4.1, "1000 T nm": 100.0}, "HSE06": {"100 T nm": 4.7, "1000 T nm": 130.0}, "r²SCAN with spin–orbit coupling": {"100 T nm": 3.4, "1000 T nm": 91.0}}, "longitudinal_mean": {"r²SCAN": {"100 T nm": 1.5, "1000 T nm": 24.0}, "PBEsol": {"100 T nm": 1.6, "1000 T nm": 25.0}, "LAK": {"100 T nm": 1.7, "1000 T nm": 27.0}, "HSE06": {"100 T nm": 1.8, "1000 T nm": 32.0}, "r²SCAN with spin–orbit coupling": {"100 T nm": 1.2, "1000 T nm": 22.0}}, "in_r²SCAN_at_100_T_nm": {"field along x": {"current along x": 1.4, "current along y": 4.4, "current along z": 2.9}, "field along y": {"current along x": 3.7, "current along y": 1.6, "current along z": 3.4}, "field along z": {"current along x": 4.2, "current along y": 4.9, "current along z": 1.7}}}, "Fermi_surface": {"r²SCAN": {"rho_lambda_1e-16_ohm_m2": {"along a": 38.2, "along b": 44.3, "along c": 46.0, "mean": 42.6}, "mean_speed_1e5_m_s": 2.02, "ballistic_conductance_1e15_S_m2": {"(001)": 0.165, "(100)": 0.187, "(010)": 0.172, "(110)": 0.181, "(101)": 0.181, "(011)": 0.169, "(111)": 0.175}}, "PBEsol": {"rho_lambda_1e-16_ohm_m2": {"along a": 32.0, "along b": 39.0, "along c": 40.8, "mean": 36.8}, "mean_speed_1e5_m_s": 1.85, "ballistic_conductance_1e15_S_m2": {"(001)": 0.19, "(100)": 0.221, "(010)": 0.198, "(110)": 0.21, "(101)": 0.21, "(011)": 0.194, "(111)": 0.202}}, "LAK": {"rho_lambda_1e-16_ohm_m2": {"along a": 41.1, "along b": 50.0, "along c": 55.1, "mean": 48.0}, "mean_speed_1e5_m_s": 2.06, "ballistic_conductance_1e15_S_m2": {"(001)": 0.14, "(100)": 0.168, "(010)": 0.152, "(110)": 0.165, "(101)": 0.161, "(011)": 0.146, "(111)": 0.157}}, "HSE06": {"rho_lambda_1e-16_ohm_m2": {"along a": 47.6, "along b": 72.8, "along c": 74.4, "mean": 62.3}, "mean_speed_1e5_m_s": 2.54, "ballistic_conductance_1e15_S_m2": {"(001)": 0.104, "(100)": 0.142, "(010)": 0.108, "(110)": 0.128, "(101)": 0.129, "(011)": 0.108, "(111)": 0.122}}, "r²SCAN with spin–orbit coupling": {"rho_lambda_1e-16_ohm_m2": {"along a": 41.6, "along b": 50.6, "along c": 49.1, "mean": 46.8}, "mean_speed_1e5_m_s": 1.88, "ballistic_conductance_1e15_S_m2": {"(001)": 0.152, "(100)": 0.17, "(010)": 0.153, "(110)": 0.164, "(101)": 0.168, "(011)": 0.153, "(111)": 0.16}}}, "at_0_K": {"Hall_coefficient_1e-10_m3_C": {"r²SCAN": {"equal_mean_free_paths": {"field along a": -9.24, "field along b": 13.4, "field along c": 3.05, "mean": 2.41}, "equal_relaxation_times": {"field along a": -7.39, "field along b": 7.42, "field along c": 12.9, "mean": 4.31}}, "LAK": {"equal_mean_free_paths": {"field along a": 0.519, "field along b": 23.7, "field along c": 11.6, "mean": 12.0}, "equal_relaxation_times": {"field along a": 2.62, "field along b": 20.0, "field along c": 1.5, "mean": 8.05}}, "HSE06": {"equal_mean_free_paths": {"field along a": -51.8, "field along b": 0.181, "field along c": -6.1, "mean": -19.3}, "equal_relaxation_times": {"field along a": -39.2, "field along b": -10.2, "field along c": -14.9, "mean": -21.4}}, "r²SCAN with spin–orbit coupling": {"equal_mean_free_paths": {"field along a": -4.73, "field along b": 16.5, "field along c": -0.074, "mean": 3.9}, "equal_relaxation_times": {"field along a": -5.37, "field along b": 13.8, "field along c": 16.5, "mean": 8.28}}}, "largest_change_of_a_component_with_finer_meshes_and_sheets_in_r²SCAN": {"equal_mean_free_paths": {"1e-10_m3_C": 0.018, "percent_of_the_largest_component": 0.1}, "equal_relaxation_times": {"1e-10_m3_C": 0.02, "percent_of_the_largest_component": 0.2}}}, "copper_calculated_likewise": {"Hall_coefficient_at_295_K_1e-10_m3_C": {"with_the_phonons'_scattering": {"r²SCAN": -0.399, "PBEsol": -0.389, "RPBE": -0.477}, "equal_mean_free_paths": {"r²SCAN": -0.357, "PBEsol": -0.358, "LAK": -0.35, "HSE06": -0.375}, "equal_relaxation_times": {"r²SCAN": -0.452, "PBEsol": -0.453, "LAK": -0.444, "HSE06": -0.472}}, "transverse_magnetoresistance_at_100_T_nm_percent": {"r²SCAN": 0.027, "PBEsol": 0.027, "LAK": 0.027, "HSE06": 0.028}}, "structure_in_r²SCAN": {"conventional_cell": {"lengths_A": [9.1248, 9.3643, 9.83], "angles_deg": [90.0, 90.0, 90.0]}, "primitive_vectors_A": [[-4.5624, 4.6822, 4.915], [4.5624, -4.6822, 4.915], [4.5624, 4.6822, -4.915]], "fractional_sites": [["Lu", 0.5243, 0.2328, 0.2915], ["Lu", 0.9413, 0.2328, 0.7085], ["Lu", 0.0587, 0.7672, 0.2915], ["Lu", 0.4757, 0.7672, 0.7085], ["Lu", 0.1747, 0.3679, 0.1932], ["Lu", 0.1747, 0.9815, 0.8068], ["Lu", 0.8253, 0.6321, 0.8068], ["Lu", 0.8253, 0.0185, 0.1932], ["Lu", 0.3167, 0.2914, 0.6082], ["Lu", 0.6833, 0.7086, 0.3918], ["Lu", 0.3167, 0.7086, 0.0253], ["Lu", 0.6833, 0.2914, 0.9747], ["Ni", 0.1467, 0.0, 0.1467], ["Ni", 0.8533, 0.0, 0.8533], ["Ni", 0.3763, 0.3763, 0.0], ["Ni", 0.6237, 0.6237, 0.0], ["Sn", 0.0, 0.5, 0.5], ["Sn", 0.5, 0.0, 0.5]]}, "notes_on_the_results": {"doubts": ["In HSE06 the program warned of a possible lower state, with a gap or unpaired spins, though true metals can get that warning too. None was searched for.", "In r²SCAN its bands' parts of the mean Hall coefficient for equal paths nearly cancel, so unequal scattering could change even its sign.", "In PBEsol the Hall tensor's terms change sharply with energy, which our row of energies may not resolve, so at 295 K it may be 10% off or more."]}, "run_times": ["r²SCAN relaxation of the crystal, with a search for lower electronic states, in our DFT code (18 atoms): 1,441 s on 32 vCPUs (Intel Xeon).", "r²SCAN Fermi sheets at 295 K, with their orbits in a magnetic field, in our DFT code, in which at least one calculation stopped for want of memory: 1,088 s on 16 vCPUs (Intel Xeon).", "r²SCAN Fermi sheets at 295 K, with their orbits in a magnetic field, in our DFT code (18 atoms): 212 s on 16 vCPUs (AMD EPYC).", "r²SCAN Fermi sheets at 0 K, with their orbits in a magnetic field, in our DFT code, 2 runs (18 atoms): 153 to 188 s each on 16 vCPUs (AMD EPYC, Intel Xeon).", "PBEsol Fermi sheets at 295 K, with their orbits in a magnetic field, in our DFT code, in which at least one calculation stopped for want of memory: 1,590 s on 16 vCPUs (Intel Xeon).", "PBEsol Fermi sheets at 295 K, with their orbits in a magnetic field, in our DFT code (18 atoms): 188 s on 16 vCPUs (AMD EPYC).", "LAK Fermi sheets at 295 K, with their orbits in a magnetic field, in our DFT code, in which at least one calculation stopped for want of memory: 1,048 s on 16 vCPUs (Intel Xeon).", "LAK Fermi sheets at 295 K, with their orbits in a magnetic field, in our DFT code (18 atoms): 340 s on 16 vCPUs (AMD EPYC 9755).", "LAK Fermi sheets at 0 K, with their orbits in a magnetic field, in our DFT code (18 atoms): 230 s on 16 vCPUs (AMD EPYC 9755).", "HSE06 Fermi sheets at 295 K, with their orbits in a magnetic field, in our DFT code, in which at least one calculation stopped for want of memory: 1,086 s on 16 vCPUs (Intel Xeon).", "HSE06 Fermi sheets at 295 K, with their orbits in a magnetic field, in our DFT code (18 atoms): 324 s on 16 vCPUs (Intel Xeon).", "HSE06 Fermi sheets at 0 K, with their orbits in a magnetic field, in our DFT code (18 atoms): 354 s on 16 vCPUs (AMD EPYC).", "r²SCAN with spin–orbit coupling Fermi sheets at 295 K, with their orbits in a magnetic field, in our DFT code, in which at least one calculation stopped for want of memory, 2 runs: 456 to 645 s each on 16 vCPUs (AMD EPYC 9755, Intel Xeon).", "r²SCAN with spin–orbit coupling Fermi sheets at 295 K, with their orbits in a magnetic field, in our DFT code (18 atoms): 303 s on 32 vCPUs (Intel Xeon).", "r²SCAN with spin–orbit coupling Fermi sheets at 0 K, with their orbits in a magnetic field, in our DFT code, in which at least one calculation stopped for want of memory: 337 s on 16 vCPUs (Intel Xeon).", "r²SCAN with spin–orbit coupling Fermi sheets at 0 K, with their orbits in a magnetic field, in our DFT code (18 atoms): 676 s on 32 vCPUs (Intel Xeon).", "r²SCAN Fermi sheets at 295 K, for the sum over their triangles, in our DFT code (18 atoms): 2,067 s on 16 vCPUs (Intel Xeon).", "PBEsol Fermi sheets at 295 K, for the sum over their triangles, in our DFT code, in which at least one calculation stopped for want of memory: 264 s on 16 vCPUs (AMD EPYC).", "PBEsol Fermi sheets at 295 K, for the sum over their triangles, in our DFT code (18 atoms): 624 s on 32 vCPUs (AMD EPYC).", "LAK Fermi sheets at 295 K, for the sum over their triangles, in our DFT code (18 atoms): 783 s on 16 vCPUs (AMD EPYC).", "HSE06 Fermi sheets at 295 K, for the sum over their triangles, in our DFT code (18 atoms): 1,657 s on 16 vCPUs (AMD EPYC).", "r²SCAN with spin–orbit coupling Fermi sheets at 295 K, for the sum over their triangles, in our DFT code, in which at least one calculation stopped for want of memory: 786 s on 16 vCPUs (Intel Xeon).", "r²SCAN with spin–orbit coupling Fermi sheets at 295 K, for the sum over their triangles, in our DFT code, in which at least one calculation stopped for want of memory (18 atoms): 1,096 s on 32 vCPUs (Intel Xeon).", "r²SCAN with spin–orbit coupling Fermi sheets at 295 K, for the sum over their triangles, in our DFT code (18 atoms): 1,885 s on 32 vCPUs (AMD EPYC)."]}